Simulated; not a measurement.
{"formula": "HfGeS", "space_group": "P4/nmm", "property": "electric field gradients and quadrupole couplings", "method": {"name": "r²SCAN", "program": "dft", "known_error": "In our tests on 74 crystals, 83 quadrupole couplings of various elements lay typically 10% from the measured ones, and within 25% four times in five, though small ones can be far off."}, "notes": ["The gradients are for atoms at rest. Vzz is the tensor's principal value of largest size. A coupling is the size of eQVzz/h, for the isotope's tabulated quadrupole moment Q (Stone, IAEA, INDC(NDS)-0833, 2021).", "Spin–orbit coupling is left out, which can move the gradients at and beside Hf. In our tests it moved some heavy elements' by next to nothing, and Bi's in Bi₂Se₃ by over half."], "caution": "Some of these results are doubtful; see the notes after them.", "values": {"sites": {"Hf": {"Vzz_1e21_V_per_m2": -9.16, "asymmetry": 0.0, "isotope": "177Hf", "quadrupole_coupling_size_MHz": 746, "highest_NQR_line_MHz": 160}, "Ge": {"Vzz_1e21_V_per_m2": -13.1, "asymmetry": 0.0, "isotope": "73Ge", "quadrupole_coupling_size_MHz": 62.1, "highest_NQR_line_MHz": 10.4}, "S": {"Vzz_1e21_V_per_m2": -2.52, "asymmetry": 0.0, "Vzz_axis": "along c (towards a neighbouring Hf)", "isotope": "33S", "quadrupole_coupling_size_MHz": 4.22, "highest_NQR_line_MHz": 2.11}}}, "structure": {"origin_choice": 2, "cell": {"a": 3.621, "c": 7.95}, "sites": [["Hf", "2c", 0.25, 0.25, 0.2736], ["Ge", "2a", 0.75, 0.25, 0], ["S", "2c", 0.25, 0.25, 0.6201]], "relaxed_in": "r²SCAN", "starting_structure": "a measured one from the Crystallography Open Database"}, "ground_state": {"method": "r²SCAN", "program": "dft", "energy_above_hull_meV_per_atom": 0, "magnetic_order": "none"}, "notes_on_the_results": {"notes": ["By Löwdin's projections, S's p orbital along the axis of Vzz holds 1.58 electrons, and the two across it 1.53 each on average. These counts move charge from anions to cations, so they compare only between sites with like neighbours, and to about 0.03 electron. So small an imbalance says little about the gradient.", "At Hf and Ge, a coarser mesh of k-points may change the gradient by up to a quarter, or by 0.04 × 10²¹ V/m² where it is small."]}, "run_times": {"this_property": ["r²SCAN single point with electric field gradients (6 atoms, 3,584 k-points): 6 s on 16 vCPUs (AMD EPYC).", "r²SCAN single point with electric field gradients (6 atoms, 1,800 k-points): 10 s on 4 vCPUs (AMD EPYC).", "r²SCAN single point (6 atoms, 800 k-points): 7 s on 4 vCPUs (AMD EPYC).", "Together these used 2.7 vCPU-minutes."]}}